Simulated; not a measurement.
{"formula": "Mg6ZnVO8", "space_group": "P4/mmm", "property": "refractive index and optical absorption", "method": {"name": "r²SCAN+U by independent particles, moved to HSE06's gap, without excitons, local fields, phonons or spin–orbit coupling", "program": "dft", "known_error": "We have no test on magnets, and in our tests on 54 other crystals with direct gaps over 1.2 eV, it missed the refractive index measured below the gap by 3% on average."}, "notes": ["In a magnet one shift for all transitions is crude, and those within an ion's own shell, which colour many such crystals, are missing.", "HSE06 can hold up moments and open a false gap in a compound that is really a metal, as many with one d electron or a mixed valence are.", "The onsets share the error of HSE06's gap. In our tests on seven magnetic oxides of Ti or V, HSE06's gap was 0.9 to 2.2 eV wider than the measured one.", "The remaining notes are on the crystal's structure and ground state.", "In our tests on oxides, the gap in r²SCAN with a U missed measured ones by 0.5 eV on average, and was about as often too wide as too narrow.", "r²SCAN+U can choose the wrong magnetic order, or give one to a crystal that really has none."], "structure": {"cell": {"a": 4.236, "c": 8.457}, "sites": [["Mg", "1a", 0, 0, 0], ["Mg", "1c", 0.5, 0.5, 0], ["Mg", "4i", 0, 0.5, 0.2493], ["Zn", "1b", 0, 0, 0.5], ["V", "1d", 0.5, 0.5, 0.5], ["O", "2e", 0, 0.5, 0.5], ["O", "2f", 0, 0.5, 0], ["O", "2g", 0, 0, 0.2476], ["O", "2h", 0.5, 0.5, 0.2452]], "relaxed_in": "r²SCAN+U (U = 1 eV on V)", "starting_structure": "a calculated one from the Materials Project"}, "values": {"refractive_index_at_long_wavelengths": 1.81, "electronic_permittivity": 3.28, "refractive_index_at_589_nm": 1.84, "refractive_index_at_589_nm_by_polarisation": {"across c": 1.85, "along c": 1.82}, "birefringence_at_long_wavelengths": 0.02, "birefringence_at_589_nm": 0.026, "abbe_number": null, "onset_of_direct_absorption_at_1_per_μm_eV": 4.87, "onset_above_band_gap_eV": 2.61, "onset_of_direct_absorption_at_10_per_μm_eV": 5.24, "direct_absorption_at_589_nm_per_μm": 0, "efficiency_of_an_ideal_solar_cell_0.5_μm_thick_by_direct_absorption_percent": 1.3}, "ground_state": {"method": "r²SCAN+U", "program": "dft", "energy_above_hull_meV_per_atom": 54, "magnetic_order": "antiferromagnetic"}, "notes_on_the_results": {"notes": ["Every transition is moved up by 0.79 eV, which makes the least direct gap 2.48 eV, as in HSE06. The band gap in HSE06 is 2.26 eV, and without phonons nothing is absorbed between the two.", "The transition across r²SCAN+U's least direct gap is forbidden or nearly so: its Kane energy 2|p|²/m is under 0.01 eV. No transition at that point up to 3.0 eV higher has a mean Kane energy of 1 eV.", "Direct absorption that is under 1 per μm, but can still matter in a thick piece, begins at the least direct gap of 2.48 eV.", "Some polarisation reaches 1 per μm at 4.75 eV, and at 5.34 eV all of them do, a spread of 0.59 eV. By axis, it is first reached at 4.75 eV across c and 5.34 eV along c.", "Up to 9 eV, the mean ε₂, smoothed, has peaks of 1.2 at 5.3 eV and 2.2 at 8.0 eV.", "The mean index rises by 0.0207 from 656 to 486 nm, for an Abbe number of 40.4, which doesn't count, since the crystal absorbs at or near those wavelengths.", "Sunlight (AM1.5G) offers 9.6 mA/cm² above the band gap of 2.26 eV, of which a film 500 nm thick on a mirror, with no reflection at its front, absorbs 0.7 by direct transitions. With only the radiative loss of a perfect absorber with that gap, a film's efficiency would be 1.3%."]}, "run_times": {"this_property": ["HSE06 single point (32 atoms, 32 k-points, spin-polarised): 71 s on 16 vCPUs (AMD EPYC).", "r²SCAN+U single point with independent-particle optics, 2 runs (32 atoms, 150 k-points, spin-polarised): 33 s (1 k-point for the optics, 52 empty bands) and 14 min (86 empty bands) on 16 vCPUs (AMD EPYC).", "Together these used 4.1 vCPU-hours."]}}